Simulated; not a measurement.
{"formula": "Sc2Co2Sn", "space_group": "Immm", "property": "relaxed structure and formation energy", "method": {"name": "r²SCAN", "program": "dft", "known_error": "On magnetic metals in our tests, it missed measured formation enthalpies by 0.08 eV per atom and volumes by 2% on average. Its competing phases and elements may have used any of our builds. Put on one zero, their energies agreed within 0.13 meV per atom in nine of ten, but about one magnetic run in fifty ended in another state."}, "notes": ["A learned potential took the relaxation's first steps, and DFT finished it. No distortion of lower symmetry was looked for, except any that an order of spins or orbitals brings, so the crystal may be unstable against one.", "The values with spin–orbit coupling rest on a further run, with no atom moved and the spins started along c. All the others leave it out.", "The hull is built from a list of measured and predicted phases of these elements, in the same method. Most of those were relaxed by a learned potential and then loosely by DFT, which in a few left the potential's cell as it was.", "In our tests the cohesive energies of 22 transition metals missed by 0.4 eV per atom on average, and a compound carries its elements' errors in proportion.", "The states at the Fermi level are averaged over about 0.1 eV.", "The formation energy is relative to hcp Sc (ferromagnetic in r²SCAN, unlike the real metal; the moments lower that metal by about 40 meV per Sc atom), ferromagnetic fcc Co (lower in r²SCAN than its usual form) and grey Sn.", "r²SCAN puts the magnetic metals Cr, Fe and Co too low in energy beside many of their compounds, so one that has been made can seem unstable, most of all where that element is among its competing phases. In our tests, the formation energies of CoSb, Co₂P, Zr₂Co, HfCo₂, FeGe, FeSi and Cr₃Si lay about 0.1 to 0.2 eV per atom above measured ones, but those of Pt's alloys with Cr or Fe (CrPt₃, FePt, FePt₃ and Fe₃Pt) lay about as far below. r²SCAN puts grey tin, the reference for Sn, about 0.1 eV per atom too far below white tin, the metal (against the real difference in Mehl et al., arXiv:2010.07168). So a metal's formation energy can be about 0.1 eV too high for each Sn atom, as our fit to measured intermetallics also finds, with a wide scatter. That changes its energy above the hull only where elemental Sn is a competing phase.", "r²SCAN can give a metal moments that are too large, or that the real one lacks, and can choose the wrong order."], "values": {"formation_energy_eV_per_atom": -0.376, "energy_above_hull_meV_per_atom": 81, "cohesive_energy_eV_per_atom": 4.53, "band_gap_eV": 0.0, "states_at_fermi_level_per_eV_per_atom": 0.47, "unenhanced_sommerfeld_coefficient_mJ_per_K2_per_mol_of_atoms": 1.11, "density_g_per_cm3": 6.28, "volume_Å3_per_atom": 17.26, "magnetic_order": "ferromagnetic", "kind_of_order_is_decided_in_this_method": true, "net_moment_μB_per_formula_unit": 1.1, "formation_energy_with_spin_orbit_eV_per_atom": -0.376, "band_gap_with_spin_orbit_eV": 0.0, "states_at_fermi_level_with_spin_orbit_per_eV_per_atom": 0.49, "dimensions_of_bonding": 3, "is_polar": false, "nearest_neighbours_Å": {"Co–Co": 2.19, "Co–Sn": 2.61, "Sc–Co": 2.76}, "neighbours": {"Sc": "6 Co (2 at 2.76 and 4 at 2.86 Å), 4 Sn (2 at 3.09 and 2 at 3.10 Å) and 5 Sc (1 at 3.21 and 4 at 3.44 Å)", "Co": "1 Co at 2.19 Å, 2 Sn at 2.61 Å and 6 Sc (2 at 2.76 and 4 at 2.86 Å)", "Sn": "4 Co at 2.61 Å and 8 Sc (4 at 3.09 and 4 at 3.10 Å)"}, "lowest_mixture_of_other_formulas": [{"formula": "Sc5Sn3", "space_group": "P6_3/mcm", "share_of_atoms": 0.533, "formation_energy_eV_per_atom": -0.753, "structure_is_from": "the Materials Project"}, {"formula": "Co", "share_of_atoms": 0.267}, {"formula": "ScCo2", "space_group": "Fd-3m", "share_of_atoms": 0.2, "formation_energy_eV_per_atom": -0.275, "structure_is_from": "the Materials Project"}], "energy_above_that_mixture_meV_per_atom": 81}, "structure": {"cell": {"a": 4.201, "b": 5.28, "c": 7.782}, "sites": [["Sc", "4i", 0, 0, 0.2938], ["Co", "4g", 0, 0.2922, 0], ["Sn", "2b", 0, 0.5, 0.5]], "relaxed_in": "r²SCAN", "before_relaxation": {"source": "a calculated one from the Alexandria database", "space_group": "Immm", "cell": {"a": 4.193, "b": 5.345, "c": 7.674}, "sites": [["Sc", "4i", 0, 0, 0.2935], ["Co", "4g", 0, 0.2923, 0], ["Sn", "2b", 0, 0.5, 0.5]]}}, "notes_on_the_results": {"notes": ["Another structure of this formula, one built by analogy with a form of Sc₂Ni₂Sn, in space group P4/mbm, lies 10 meV per atom above the crystal."]}, "run_times": {"relaxation_and_ground_state": ["The learned potential PET-OMat, first guess at the structure, which DFT may not use (5 atoms): 10 s on 4 vCPUs (AMD EPYC).", "r²SCAN single point, 6 runs: from 9 s (5 atoms, 576 k-points, light settings) to 29 s (5 atoms, 1,152 k-points, spin-polarised) on 4 vCPUs (AMD EPYC), summing to 1.8 min.", "r²SCAN single point, 11 runs (spin-polarised): from 7 s (5 atoms, 1,440 k-points) to 47 s (20 atoms, 360 k-points) on 16 vCPUs, summing to 3.6 min.", "r²SCAN relaxation, 6 runs (spin-polarised): from 16 s (5 atoms, 576 k-points, 7 steps) to 46 s (20 atoms, 120 k-points, 6 steps) on 16 vCPUs (AMD EPYC), summing to 2.5 min.", "r²SCAN single point, 3 runs (spin-polarised, light settings): from 34 s to 3.3 min (both of those: 5 atoms, 576 k-points) on 4 vCPUs (AMD EPYC), summing to 5.0 min.", "r²SCAN single point (10 atoms, 288 k-points, spin-polarised, light settings): 28 s on 16 vCPUs (AMD EPYC).", "r²SCAN single point with band energies (5 atoms, 1,440 k-points, bands at 463 k-points, spin-polarised): 20 s on 16 vCPUs (AMD EPYC).", "r²SCAN single point with density of states (5 atoms, 7×7×7 k-mesh, 14×14×14 k-mesh for the density of states, spin-polarised): 12 s on 16 vCPUs (AMD EPYC).", "r²SCAN+SOC single point with density of states (5 atoms, 7×7×7 k-mesh, 14×14×14 k-mesh for the density of states): 29 s on 16 vCPUs (AMD EPYC).", "Together these used 2.5 vCPU-hours."]}}